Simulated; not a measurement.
{"series": "Core levels after adsorption of BF3 on α-Al₂O₃(0001)", "what_changes": "how the surface is ended", "about": "These values are gathered from the members' own records, and the series may have further members that aren't given here. A pair of members is compared in the methods that have both. The methods disagree on it if two put it in opposite orders, each by more than any stated margin, and it's otherwise too close to tell if one is within that margin. Signs are counted likewise. A percentage is null where the mean size is within the margin. Agreement between methods doesn't show that they're right.", "quantities": [{"quantity": "B 1s binding energy from the clean face's vacuum level, in eV", "methods_and_checks": ["Plane-wave PAW DFT in VASP 6.6.1, as the difference of total energies with and without a core hole, corrected on a surface for the hole's periodic images. Each functional takes the same structure, which r²SCAN+rVV10 in our DFT code relaxed, mostly from a learned potential's proposal. Each element's binding energies are tied to one measured line, so the functionals' agreement on their size shows little, and it's their changes between members that test them. The runs have a frozen core, and on our test molecules r²SCAN's 2p shifts of Al, Si, P and S were on average 6 to 7% larger than all-electron PySCF's, by up to 0.6 eV, and some metals' were off by as large a share or more. A small shift whose initial- and final-state parts nearly cancel can be off by a larger one. A member with unlike atoms of an element gives the sort that its note names. Unless the quantity names an element, that atom can be of another element from one member to the next, as the one that binds comes first. Outside metals each face has its own zero, its vacuum level, so a change of binding energy between faces includes that of their potentials, and spectra wouldn't show it as it stands. Members can differ in their site and coverage, and their own records have the known errors."], "members": [{"member": "bare α-Al₂O₃(0001)", "note": "1s of B in BF3, bonded to 3 F, and to O of the surface; its own record has a doubt; its sort is unchecked against measurements", "r²SCAN": 199.68, "HSE06": 199.59, "PBEsol": 199.56}, {"member": "hydroxylated α-Al₂O₃(0001), with 15.3 bridging OH per nm²", "note": "1s of B in BF3, bonded to 3 F, and to O of the surface; its sort is unchecked against measurements", "r²SCAN": 198.78, "HSE06": 198.64, "PBEsol": 198.68}], "agreement": {"margin": 0.1, "all methods": {"on_each_member's_sign": {"agree": 2, "disagree": 0}, "on_each_pair's_order": {"agree": 1, "disagree": 0}}, "HSE06 against r²SCAN": {"on_each_member's_sign": {"agree": 2, "disagree": 0}, "on_each_pair's_order": {"agree": 1, "disagree": 0}, "mean_difference": -0.115, "mean_absolute_difference_as_percent_of_the_mean_size": 0.1, "mean_absolute_difference_in_changes_between_members_as_percent_of_their_mean_size": 5.6}, "PBEsol against r²SCAN": {"on_each_member's_sign": {"agree": 2, "disagree": 0}, "on_each_pair's_order": {"agree": 1, "disagree": 0}, "mean_difference": -0.11, "mean_absolute_difference_as_percent_of_the_mean_size": 0.1, "mean_absolute_difference_in_changes_between_members_as_percent_of_their_mean_size": 2.2}}}, {"quantity": "shift from free BF3's B bonded to 3 F, in eV", "methods_and_checks": ["Plane-wave PAW DFT in VASP 6.6.1, as the difference of total energies with and without a core hole, corrected on a surface for the hole's periodic images. Each functional takes the same structure, which r²SCAN+rVV10 in our DFT code relaxed, mostly from a learned potential's proposal. Each element's binding energies are tied to one measured line, so the functionals' agreement on their size shows little, and it's their changes between members that test them. The runs have a frozen core, and on our test molecules r²SCAN's 2p shifts of Al, Si, P and S were on average 6 to 7% larger than all-electron PySCF's, by up to 0.6 eV, and some metals' were off by as large a share or more. A small shift whose initial- and final-state parts nearly cancel can be off by a larger one. A member with unlike atoms of an element gives the sort that its note names. Unless the quantity names an element, that atom can be of another element from one member to the next, as the one that binds comes first. Outside metals each face has its own zero, its vacuum level, so a change of binding energy between faces includes that of their potentials, and spectra wouldn't show it as it stands. Members can differ in their site and coverage, and their own records have the known errors."], "members": [{"member": "bare α-Al₂O₃(0001)", "note": "1s of B in BF3, bonded to 3 F, and to O of the surface; counted from free BF3's B bonded to 3 F; its own record has a doubt; its sort is unchecked against measurements", "r²SCAN": -3.23, "HSE06": -3.27, "PBEsol": -3.18}, {"member": "hydroxylated α-Al₂O₃(0001), with 15.3 bridging OH per nm²", "note": "1s of B in BF3, bonded to 3 F, and to O of the surface; counted from free BF3's B bonded to 3 F; its sort is unchecked against measurements", "r²SCAN": -4.13, "HSE06": -4.21, "PBEsol": -4.07}], "agreement": {"margin": 0.1, "all methods": {"on_each_member's_sign": {"agree": 2, "disagree": 0}, "on_each_pair's_order": {"agree": 1, "disagree": 0}}, "HSE06 against r²SCAN": {"on_each_member's_sign": {"agree": 2, "disagree": 0}, "on_each_pair's_order": {"agree": 1, "disagree": 0}, "mean_difference": -0.06, "mean_absolute_difference_as_percent_of_the_mean_size": 1.6, "mean_absolute_difference_in_changes_between_members_as_percent_of_their_mean_size": 4.4}, "PBEsol against r²SCAN": {"on_each_member's_sign": {"agree": 2, "disagree": 0}, "on_each_pair's_order": {"agree": 1, "disagree": 0}, "mean_difference": 0.055, "mean_absolute_difference_as_percent_of_the_mean_size": 1.5, "mean_absolute_difference_in_changes_between_members_as_percent_of_their_mean_size": 1.1}}}, {"quantity": "F 1s binding energy from the clean face's vacuum level, in eV", "methods_and_checks": ["Plane-wave PAW DFT in VASP 6.6.1, as the difference of total energies with and without a core hole, corrected on a surface for the hole's periodic images. Each functional takes the same structure, which r²SCAN+rVV10 in our DFT code relaxed, mostly from a learned potential's proposal. Each element's binding energies are tied to one measured line, so the functionals' agreement on their size shows little, and it's their changes between members that test them. The runs have a frozen core, and on our test molecules r²SCAN's 2p shifts of Al, Si, P and S were on average 6 to 7% larger than all-electron PySCF's, by up to 0.6 eV, and some metals' were off by as large a share or more. A small shift whose initial- and final-state parts nearly cancel can be off by a larger one. A member with unlike atoms of an element gives the sort that its note names. Unless the quantity names an element, that atom can be of another element from one member to the next, as the one that binds comes first. Outside metals each face has its own zero, its vacuum level, so a change of binding energy between faces includes that of their potentials, and spectra wouldn't show it as it stands. Members can differ in their site and coverage, and their own records have the known errors."], "members": [{"member": "bare α-Al₂O₃(0001)", "note": "1s of F in BF3, bonded to B, and to Al of the surface; its own record has a doubt; its sort is unchecked against measurements", "r²SCAN": 691.98, "HSE06": 691.89, "PBEsol": 691.95}, {"member": "hydroxylated α-Al₂O₃(0001), with 15.3 bridging OH per nm²", "note": "1s of F in BF3, bonded to B; its sort is unchecked against measurements", "r²SCAN": 690.58, "HSE06": 690.5, "PBEsol": 690.58}], "agreement": {"margin": 0.1, "all methods": {"on_each_member's_sign": {"agree": 2, "disagree": 0}, "on_each_pair's_order": {"agree": 1, "disagree": 0}}, "HSE06 against r²SCAN": {"on_each_member's_sign": {"agree": 2, "disagree": 0}, "on_each_pair's_order": {"agree": 1, "disagree": 0}, "mean_difference": -0.085, "mean_absolute_difference_as_percent_of_the_mean_size": 0.0, "mean_absolute_difference_in_changes_between_members_as_percent_of_their_mean_size": 0.7}, "PBEsol against r²SCAN": {"on_each_member's_sign": {"agree": 2, "disagree": 0}, "on_each_pair's_order": {"agree": 1, "disagree": 0}, "mean_difference": -0.015, "mean_absolute_difference_as_percent_of_the_mean_size": 0.0, "mean_absolute_difference_in_changes_between_members_as_percent_of_their_mean_size": 2.1}}}, {"quantity": "shift from free BF3's F bonded to B, in eV", "methods_and_checks": ["Plane-wave PAW DFT in VASP 6.6.1, as the difference of total energies with and without a core hole, corrected on a surface for the hole's periodic images. Each functional takes the same structure, which r²SCAN+rVV10 in our DFT code relaxed, mostly from a learned potential's proposal. Each element's binding energies are tied to one measured line, so the functionals' agreement on their size shows little, and it's their changes between members that test them. The runs have a frozen core, and on our test molecules r²SCAN's 2p shifts of Al, Si, P and S were on average 6 to 7% larger than all-electron PySCF's, by up to 0.6 eV, and some metals' were off by as large a share or more. A small shift whose initial- and final-state parts nearly cancel can be off by a larger one. A member with unlike atoms of an element gives the sort that its note names. Unless the quantity names an element, that atom can be of another element from one member to the next, as the one that binds comes first. Outside metals each face has its own zero, its vacuum level, so a change of binding energy between faces includes that of their potentials, and spectra wouldn't show it as it stands. Members can differ in their site and coverage, and their own records have the known errors."], "members": [{"member": "bare α-Al₂O₃(0001)", "note": "1s of F in BF3, bonded to B, and to Al of the surface; counted from free BF3's F bonded to B; its own record has a doubt; its sort is unchecked against measurements", "r²SCAN": -2.83, "HSE06": -2.92, "PBEsol": -2.84}, {"member": "hydroxylated α-Al₂O₃(0001), with 15.3 bridging OH per nm²", "note": "1s of F in BF3, bonded to B; counted from free BF3's F bonded to B; its sort is unchecked against measurements", "r²SCAN": -4.22, "HSE06": -4.31, "PBEsol": -4.2}], "agreement": {"margin": 0.1, "all methods": {"on_each_member's_sign": {"agree": 2, "disagree": 0}, "on_each_pair's_order": {"agree": 1, "disagree": 0}}, "HSE06 against r²SCAN": {"on_each_member's_sign": {"agree": 2, "disagree": 0}, "on_each_pair's_order": {"agree": 1, "disagree": 0}, "mean_difference": -0.09, "mean_absolute_difference_as_percent_of_the_mean_size": 2.6, "mean_absolute_difference_in_changes_between_members_as_percent_of_their_mean_size": 0.0}, "PBEsol against r²SCAN": {"on_each_member's_sign": {"agree": 2, "disagree": 0}, "on_each_pair's_order": {"agree": 1, "disagree": 0}, "mean_difference": 0.005, "mean_absolute_difference_as_percent_of_the_mean_size": 0.4, "mean_absolute_difference_in_changes_between_members_as_percent_of_their_mean_size": 2.2}}}, {"quantity": "shift from the substrate's own line, of a surface atom that the species has changed, in eV", "methods_and_checks": ["Plane-wave PAW DFT in VASP 6.6.1, as the difference of total energies with and without a core hole, corrected on a surface for the hole's periodic images. Each functional takes the same structure, which r²SCAN+rVV10 in our DFT code relaxed, mostly from a learned potential's proposal. Each element's binding energies are tied to one measured line, so the functionals' agreement on their size shows little, and it's their changes between members that test them. The runs have a frozen core, and on our test molecules r²SCAN's 2p shifts of Al, Si, P and S were on average 6 to 7% larger than all-electron PySCF's, by up to 0.6 eV, and some metals' were off by as large a share or more. A small shift whose initial- and final-state parts nearly cancel can be off by a larger one. A member with unlike atoms of an element gives the sort that its note names. Unless the quantity names an element, that atom can be of another element from one member to the next, as the one that binds comes first. Outside metals each face has its own zero, its vacuum level, so a change of binding energy between faces includes that of their potentials, and spectra wouldn't show it as it stands. Members can differ in their site and coverage, and their own records have the known errors."], "members": [{"member": "bare α-Al₂O₃(0001)", "note": "1s of surface O bonded to 3 Al, and to B of the species; its own record has a doubt; its sort is unchecked against measurements", "r²SCAN": 1.93, "HSE06": 1.98, "PBEsol": 1.85}, {"member": "hydroxylated α-Al₂O₃(0001), with 15.3 bridging OH per nm²", "note": "1s of surface O bonded to H and 2 Al, and to B of the species; its sort is unchecked against measurements", "r²SCAN": 2.99, "HSE06": 3.03, "PBEsol": 2.83}], "agreement": {"margin": 0.1, "all methods": {"on_each_member's_sign": {"agree": 2, "disagree": 0}, "on_each_pair's_order": {"agree": 1, "disagree": 0}}, "HSE06 against r²SCAN": {"on_each_member's_sign": {"agree": 2, "disagree": 0}, "on_each_pair's_order": {"agree": 1, "disagree": 0}, "mean_difference": 0.045, "mean_absolute_difference_as_percent_of_the_mean_size": 1.8, "mean_absolute_difference_in_changes_between_members_as_percent_of_their_mean_size": 0.9}, "PBEsol against r²SCAN": {"on_each_member's_sign": {"agree": 2, "disagree": 0}, "on_each_pair's_order": {"agree": 1, "disagree": 0}, "mean_difference": -0.12, "mean_absolute_difference_as_percent_of_the_mean_size": 4.9, "mean_absolute_difference_in_changes_between_members_as_percent_of_their_mean_size": 7.5}}}]}